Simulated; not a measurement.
{"formula": "TmYAg2Te4", "space_group": "Cmm2", "property": "band gap", "method": {"name": "HSE06, without phonons or spin–orbit coupling, but for the values that name the coupling", "program": "our DFT code", "known_error": "In our tests on 80 compounds of Cu or Ag, HSE06 missed the measured gap by 0.35 eV on average, and was usually too narrow."}, "notes": ["HSE06's band edges were sought on its k-mesh, at points where the ground state's bands lie at or near their edges, and where its own levels pointed to a narrower gap. So a place that symmetry doesn't fix is usually taken from those bands, and is only rough.", "Real 4f levels can lie within the gap, and absorb light below it.", "Coordinates of k are in the reciprocal axes of the conventional cell.", "The remaining notes are on the crystal's structure and ground state.", "Tm is calculated as trivalent, with its 4f electrons held in the core, so their moment and levels are left out. Its PAW file is pslibrary's, regenerated with an added f projector that was set by agreement with VASP.", "Tm's empty 4f level may really lie below the conduction band, and narrow the gap.", "The ground state's values with spin–orbit coupling are our DFT code's without it, plus the changes that VASP finds in r²SCAN, since our DFT code can't add it with our PAW files that hold 4f electrons in the core."], "values": {"band_gap_eV": 1.41, "gap_type": "indirect", "valence_top_at": "Γ", "conduction_bottom_at": "near k = (0, 0, 0.06)", "least_direct_gap_eV": 1.44, "least_direct_gap_at": "near k = (0, 0, 0.04)", "band_gap_with_spin_orbit_eV": 1.37, "least_direct_gap_with_spin_orbit_eV": 1.39}, "structure": {"cell": {"a": 10.007, "b": 10.013, "c": 4.6}, "sites": [["Ag", "4c", 0.25, 0.25, 0], ["Tm", "2a", 0, 0, 0.2001], ["Y", "2b", 0, 0.5, 0.8027], ["Te", "4d", 0.2003, 0, 0.7132], ["Te", "4e", 0, 0.2951, 0.291]], "relaxed_in": "r²SCAN+rVV10", "starting_structure": "a calculated one from the Open Quantum Materials Database"}, "ground_state": {"method": "r²SCAN+rVV10", "program": "our DFT code", "energy_above_hull_meV_per_atom": 1, "band_gap_eV": 1.04, "band_gap_with_spin_orbit_eV": 1.0, "magnetic_order_without_4f_moments": "none"}, "notes_on_the_results": {"notes": ["At their nearest, the two edges' k-points lie 0.08 Å⁻¹ apart.", "The gap with spin–orbit coupling is HSE06's, less the 0.04 eV that the coupling takes from the gap in VASP's r²SCAN on this structure. That is only an estimate. The least direct gap with it is estimated in the same way. The coupling can't be added in our DFT code, since our PAW files with 4f electrons in the core are only scalar-relativistic."]}, "run_times": {"this_property": ["Our DFT code, HSE06 single point with band energies (8 atoms, 64 k-points, bands at 3 k-points): 2.0 min on 16 vCPUs (Intel Xeon)."]}}